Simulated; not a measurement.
{"formula": "K2AgNiBr6", "space_group": "I4/m", "property": "electric field gradients and quadrupole couplings", "method": {"name": "r²SCAN+U+rVV10 (U = 2.4 eV on Ni)", "program": "our DFT code", "known_error": "In our tests on 74 crystals, none a known magnet or with a U, 83 quadrupole couplings lay typically 10% from the measured ones, but small ones can be far off, and in four salts with nearly degenerate d orbitals Fe's Mössbauer splittings were mostly 1.6 to 3 times too large."}, "notes": ["The gradients are for atoms at rest. Vzz is the tensor's principal value of largest size. A coupling is the size of eQVzz/h, for the isotope's tabulated quadrupole moment Q (Stone, IAEA, INDC(NDS)-0833, 2021). A site's number counts its element's sites in the structure's order.", "The gradient at Ni is less sure than the known error says. In our repeats of gradients over 0.3 × 10²¹ V/m² that passed our other checks, our DFT code's and VASP's sizes differed by over a quarter at 17 of 48 sites of Ni and 12 of 44 of Ir, against 4% of all others.", "The gradients are those of the magnetic state, whose order, uneven filling of the orbitals or slight distortion can give a site a gradient or an asymmetry that the structure's symmetry forbids. Where it makes a site's atoms differ, the largest is given. An NQR line leaves out the hyperfine field of that order, which would split it.", "The remaining notes are on the crystal's structure and ground state.", "r²SCAN+U+rVV10 can choose the wrong magnetic order, or give one to a crystal that really has none.", "With a U, an order of the d orbitals can distort a crystal far more than it really does."], "caution": "Some of these results are doubtful; see the notes after them.", "structure": {"cell": {"a": 7.107, "c": 11.008}, "sites": [["K", "4d", 0, 0.5, 0.25], ["Ag", "2a", 0, 0, 0], ["Ni", "2b", 0, 0, 0.5], ["Br", "4e", 0, 0, 0.2719], ["Br", "8h", 0.1938, 0.3132, 0]], "relaxed_in": "r²SCAN+U+rVV10 (U = 2.4 eV on Ni)", "starting_structure": "a calculated one from the Open Quantum Materials Database"}, "values": {"sites": {"K": {"Vzz_1e21_V_per_m2": -0.74, "asymmetry": 0.0, "isotope": "39K", "quadrupole_coupling_size_MHz": 1.07, "highest_NQR_line_MHz": 0.537}, "Ag": {"Vzz_1e21_V_per_m2": -2.1, "asymmetry": 0.0}, "Ni": {"Vzz_1e21_V_per_m2": -2.94, "asymmetry": 0.0, "isotope": "61Ni", "quadrupole_coupling_size_MHz": 11.5, "highest_NQR_line_MHz": 5.75}, "Br1": {"Vzz_1e21_V_per_m2": 29.0, "asymmetry": 0.0, "Vzz_axis": "along c (towards a neighbouring Ni)", "isotope": "79Br", "quadrupole_coupling_size_MHz": 216, "highest_NQR_line_MHz": 108}, "Br2": {"Vzz_1e21_V_per_m2": 39.2, "asymmetry": 0.07, "Vzz_axis": "at right angles to c (towards a neighbouring Ag)", "isotope": "79Br", "quadrupole_coupling_size_MHz": 293, "highest_NQR_line_MHz": 146}}}, "ground_state": {"method": "r²SCAN+U+rVV10", "program": "our DFT code", "energy_above_hull_meV_per_atom": 42, "magnetic_order": "ferromagnetic", "kind_of_order_is_decided_in_this_method": false}, "notes_on_the_results": {"notes": ["By Löwdin's projections, Br1's p orbital along the axis of Vzz holds 1.72 electrons, and the two across it 1.95 each on average; Br2's p orbital along the axis of Vzz holds 1.65 electrons, and the two across it 1.94 each on average. These counts move charge from anions to cations, so they compare only between sites with like neighbours, and to about 0.03 electron. In our tests such counts followed large changes of a gradient, but not always those of about 10%.", "At K, Ag and Ni, a coarser mesh of k-points may change the gradient by up to a quarter, or by 0.04 × 10²¹ V/m² where it is small.", "The remaining notes are on the crystal's structure and ground state.", "The crystal's relaxation began in space group R-3 with 10 atoms in the primitive cell, and didn't keep that symmetry, though it ended within 0.03 Å of some that it had lacked.", "The magnetic order is undecided, since the lowest states are too close to rank with confidence.", "The electrons with a U may settle in several states, and this is the lowest that a search found in this cell.", "The crystal comes out as a metal with its U, which suits insulators: a U favours moments, and an order of charges or orbitals that would open a gap can be missed."]}, "run_times": {"this_property": ["Our DFT code, r²SCAN+U+rVV10 single point with electric field gradients, 2 runs (20 atoms, spin-polarised): 3.6 min (150 k-points) and 7.2 min (360 k-points) on 16 vCPUs (Intel Xeon).", "Our DFT code, r²SCAN+U+rVV10 single point (20 atoms, 150 k-points, spin-polarised): 4.7 min on 16 vCPUs (Intel Xeon).", "Together these used 4.1 vCPU-hours."]}}